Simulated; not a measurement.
{"material": "AlN with B on 16.7% of the cation sites, as a (0001) film at +2% biaxial strain", "series": ["AlN with 8 X on cation sites, in a cell of 48 formula units, as a film at +2% strain: the element X changes", "AlN with n B on cation sites, in a cell of 48 formula units, as a film at +2% strain: the number n changes", "AlN with 8 B on cation sites, in a cell of 48 formula units, as a film: the strain changes", "Wurtzites with 8 B on cation sites, in a cell of 48 formula units, as a film at +2% strain: the host changes"], "method": "Plane-wave PAW DFT in our DFT code, with static nuclei, in a neutral periodic cell of 48 formula units, Al40B8N48. Structures were searched with the learned potential PET-MAD, which also proposed the steps, and relaxed on r²SCAN+rVV10's forces at the k-point (¼, ¼, ¼). Values in r²SCAN, PBEsol and LDA are each relaxed again in that functional, on its own lattice, and HSE06's are single points on the r²SCAN+rVV10 structures. Energies, gaps and charges are taken on four k-points that include Γ, after a search for lower electronic states, which also tries spin in the main method, and in the others if the gap is narrow. A gap is between the last filled and the first empty level there, a defect's included. The smooth cutoff is centred at 570 eV, or 510 eV in HSE06. The film is a bulk cell with no surfaces, whose plane is held at this strain from the same composition's stress-free wurtzite phase (positive is tensile). Its height is free. The cations are in one fixed quasi-random arrangement. Coordinations are Hoppe's effective ones, with their weighted bond lengths. The layered structure is the wurtzite's own cell, relaxed with each column's mean buckling held at zero, so it needn't be a minimum. Two cells' levels are lined up by the mean electrostatic potential at their N atoms. There is no vibrational, surface or interface energy.", "known_errors": ["The checks against measurements give mean differences, for r²SCAN+rVV10 unless another method is named. Our marks were set beforehand. A value's is in brackets, and changes between compositions or stresses have to be within 50% of their size, with 80% going the right way.", "The lattice constant a, against AlScN and GaScN films: 0.8% off on 13 values (mark 1%); the changes are 31% off; 9 of 9 go the right way. This met our marks.", "The ratio c/a, against AlScN, AlBN, GaScN and ZnMgO films: 0.9% off on 20 values (mark 1.5%); the changes are 33% off; 12 of 12 go the right way. This met our marks.", "The HSE06 gap, against AlScN, AlBN, AlYN and ZnMgO films: 12% off on 13 values (mark 10%); the changes are 39% off; 7 of 8 go the right way. This missed our marks.", "The dopant's share past which rock salt is lower than wurtzite, against where it first appears in films: 33% off on 4 values (mark 25%). This missed our marks. It's 49% against 35 to 40% in AlScN, 37% against 58% in ZnMgO, and 19% against 30% in AlCrN.", "Other dopants weren't checked, nor the effects of vacancies or strain.", "VASP's r²SCAN+rVV10 differs by 1% on 7 energies (of 339 meV per formula unit on average).", "In undoped crystals, on 33 energies (of 350 meV per formula unit on average), the differences from the RPA are 3% for r²SCAN+rVV10, 5% for r²SCAN, 9% for PBEsol, 6% for LDA and 4% for HSE06.", "A doped cell's stress-free phases are searched twice, the second time harder. So a lower form may remain.", "Another quasi-random arrangement of the dopants changed 36 energies between phases by 5% on average, and 27 meV per formula unit at most."], "energy_over_the_wurtzite_phase_meV_per_formula_unit": {"layered hexagonal (held flat)": {"r²SCAN+rVV10": 285.2, "r²SCAN": 283.3, "PBEsol": 273.0, "LDA": 283.8, "HSE06": 283.6, "methods_agree_on_the_sign": "yes"}}, "lowest_of_these": {"r²SCAN+rVV10": "wurtzite", "r²SCAN": "wurtzite", "PBEsol": "wurtzite", "LDA": "wurtzite", "HSE06": "wurtzite"}, "changes": {"from": "AlN with B on 16.7% of the cation sites, as a (0001) film at 0% biaxial strain", "the layered hexagonal (held flat) phase's energy over the wurtzite phase's, in meV per formula unit": {"r²SCAN+rVV10": -79.1, "r²SCAN": -75.6, "PBEsol": -78.7, "LDA": -82.8, "HSE06": -77.3, "methods_agree_on_the_sign": "yes"}, "the wurtzite phase's gap, in eV": {"r²SCAN+rVV10": -0.35, "r²SCAN": -0.34, "PBEsol": -0.34, "LDA": -0.34, "HSE06": -0.34, "methods_agree_on_the_sign": "yes"}, "the wurtzite phase's last filled and first empty levels, in eV": {"HSE06": [0.18, -0.17]}}, "phases": {"wurtzite": {"search": "PET-MAD relaxed 17 starts, of which 17 kept this phase, and r²SCAN+rVV10 refined 1.", "r²SCAN+rVV10": {"a_A": 3.079, "c_A": 4.784, "c_over_a": 1.554, "mean_u": 0.3858, "least_and_most_buckling_of_a_column_A": [0.47, 0.77], "volume_per_cation_site_A3": 19.63, "by_element": {"Al": {"coordination": 4.0, "bond_A": 1.895, "bader_charge_e": 2.5}, "B": {"coordination": 3.8, "bond_A": 1.66, "bader_charge_e": 2.17}, "N": {"coordination": 3.6, "bond_A": 1.831, "bader_charge_e": -2.44}}, "mean_stress_in_the_plane_GPa": 9.4}, "r²SCAN": {"a_A": 3.082, "c_A": 4.79}, "PBEsol": {"a_A": 3.085, "c_A": 4.786}, "LDA": {"a_A": 3.062, "c_A": 4.749}, "gap_eV": {"r²SCAN+rVV10": 4.64, "r²SCAN": 4.66, "PBEsol": 3.89, "LDA": 4.14, "HSE06": 5.42}}, "layered hexagonal (held flat)": {"r²SCAN+rVV10": {"a_A": 3.079, "c_A": 4.618, "c_over_a": 1.5, "mean_u": 0.5, "least_and_most_buckling_of_a_column_A": [0.0, 0.0], "volume_per_cation_site_A3": 18.95, "by_element": {"Al": {"coordination": 3.7, "bond_A": 1.862, "bader_charge_e": 2.52}, "B": {"coordination": 2.8, "bond_A": 1.497, "bader_charge_e": 2.27}, "N": {"coordination": 2.9, "bond_A": 1.728, "bader_charge_e": -2.47}}, "mean_stress_in_the_plane_GPa": -6.6}, "r²SCAN": {"a_A": 3.082, "c_A": 4.65}, "PBEsol": {"a_A": 3.085, "c_A": 4.6}, "LDA": {"a_A": 3.062, "c_A": 4.545}, "gap_eV": {"r²SCAN+rVV10": 3.88, "r²SCAN": 3.92, "PBEsol": 3.23, "LDA": 3.34, "HSE06": 4.65}, "last_filled_and_first_empty_levels'_shifts_from_the_wurtzite_phase_eV": {"HSE06": [0.77, 0.01]}}}, "r²SCAN+rVV10_structure_of_the_wurtzite_phase": {"cell_A": [[9.236, 0.0, 0.0], [0.0, 10.665, 0.0], [0.0, 0.0, 9.568]], "fractional_positions": {"Al": "0.9980 0.9984 0.0000; 0.1687 0.2530 0.9993; 0.9998 0.1718 0.2492; 0.1716 0.4237 0.2545; 0.0042 0.9995 0.4991; 0.1724 0.2498 0.5002; 0.9998 0.1665 0.7504; 0.1739 0.4240 0.7421; 0.9948 0.4977 0.0044; 0.1747 0.7464 0.9985; 0.9964 0.6634 0.2494; 0.1756 0.9121 0.2553; 0.0039 0.5023 0.4955; 0.1797 0.7429 0.4977; 0.0022 0.6660 0.7504; 0.1739 0.9108 0.7422; 0.3385 0.0002 0.9986; 0.4992 0.2503 0.9929; 0.3360 0.1640 0.2541; 0.4974 0.4286 0.2526; 0.4940 0.2552 0.5041; 0.3345 0.1706 0.7442; 0.3370 0.5062 0.9890; 0.5012 0.7477 0.0043; 0.4971 0.9106 0.2488; 0.4910 0.7451 0.4906; 0.4984 0.9133 0.7483; 0.8307 0.2502 0.0051; 0.6630 0.1741 0.2434; 0.6575 0.0032 0.4982; 0.8314 0.2518 0.4938; 0.6638 0.1678 0.7542; 0.8267 0.4156 0.7486; 0.6671 0.5008 0.0053; 0.8225 0.7507 0.0044; 0.8258 0.9151 0.2452; 0.6574 0.4996 0.4929; 0.8302 0.7516 0.4955; 0.6544 0.6604 0.7487; 0.8253 0.9173 0.7542", "B": "0.3358 0.9983 0.5067; 0.5046 0.4214 0.7502; 0.3395 0.6539 0.2575; 0.3402 0.5023 0.5035; 0.3401 0.6658 0.7478; 0.6643 0.9999 0.0073; 0.8356 0.4215 0.2608; 0.6699 0.6589 0.2611", "N": "0.0016 0.9959 0.1973; 0.1711 0.2543 0.1974; 0.0020 0.1689 0.4441; 0.1885 0.4256 0.4531; 0.9995 0.9950 0.6965; 0.1661 0.2532 0.6944; 0.9993 0.1676 0.9482; 0.1671 0.4215 0.9417; 0.9833 0.4902 0.2046; 0.1872 0.7374 0.1996; 0.0026 0.6721 0.4442; 0.1879 0.9210 0.4541; 0.9954 0.4996 0.6908; 0.1880 0.7350 0.6953; 0.9970 0.6696 0.9505; 0.1697 0.9147 0.9402; 0.3350 0.9991 0.1906; 0.4956 0.2608 0.1901; 0.3356 0.1481 0.4528; 0.4769 0.4249 0.4464; 0.3367 0.0019 0.6759; 0.5000 0.2722 0.7013; 0.3327 0.1657 0.9392; 0.5020 0.4186 0.9221; 0.3344 0.5196 0.1881; 0.4977 0.7302 0.2057; 0.3353 0.6441 0.4275; 0.4807 0.9219 0.4474; 0.3493 0.5112 0.6829; 0.4813 0.7410 0.6908; 0.3387 0.6689 0.9166; 0.5175 0.9222 0.9496; 0.6622 0.0024 0.1767; 0.8313 0.2721 0.2021; 0.6602 0.1710 0.4399; 0.8325 0.4199 0.4271; 0.6613 0.0018 0.6909; 0.8312 0.2488 0.6912; 0.6664 0.1493 0.9531; 0.8292 0.4151 0.9422; 0.6797 0.5090 0.2076; 0.8108 0.7397 0.2021; 0.6645 0.6670 0.4268; 0.8287 0.9205 0.4409; 0.6485 0.4904 0.6917; 0.8268 0.7476 0.6933; 0.6634 0.6641 0.9415; 0.8134 0.9247 0.9540"}}, "run_times": ["one phase's search with PET-MAD, and its r²SCAN+rVV10 relaxations in our DFT code (96 atoms): 140 s on 4 vCPUs (AMD EPYC).", "one phase's search with PET-MAD, and its r²SCAN+rVV10 relaxations in our DFT code (96 atoms): 214 s on 8 vCPUs (AMD EPYC).", "one phase's r²SCAN+rVV10 relaxations in our DFT code as a clamped film, with starts and steps from PET-MAD (96 atoms): 225 s on 4 vCPUs (Intel Xeon).", "one route's r²SCAN+rVV10 relaxations and elastic bands in our DFT code, with starts and steps from PET-MAD (96 atoms): 637 s on 8 vCPUs (AMD EPYC).", "r²SCAN+rVV10 single points in our DFT code, with a search for lower electronic states and Bader charges (96 atoms): 112 s on 16 vCPUs (AMD EPYC).", "the phases, bands and saddle relaxed again in r²SCAN, in our DFT code, with steps from PET-MAD (96 atoms): 469 s on 8 vCPUs (AMD EPYC).", "r²SCAN single points in our DFT code, with a search for lower electronic states (96 atoms): 68 s on 16 vCPUs (Intel Xeon).", "the phases, bands and saddle relaxed again in PBEsol, in our DFT code, with steps from PET-MAD (96 atoms): 347 s on 8 vCPUs (AMD EPYC).", "PBEsol single points in our DFT code, with a search for lower electronic states (96 atoms): 60 s on 16 vCPUs (Intel Xeon).", "the phases, bands and saddle relaxed again in LDA, in our DFT code, with steps from PET-MAD (96 atoms): 428 s on 8 vCPUs (AMD EPYC).", "LDA single points in our DFT code, with a search for lower electronic states (96 atoms): 22 s on 16 vCPUs (AMD EPYC).", "HSE06 single points in our DFT code, with a search for lower electronic states (96 atoms): 29 s on one H200."]}